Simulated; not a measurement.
{"material": "amorphous SiO₂/largely crystalline HfO₂ with an oxide layer of 50% La and 50% Zr", "family": "dipole layers between amorphous silica and largely crystalline hafnia", "design": {"dopant": "Zr", "codopant": "La", "share": 50}, "added_cations_1e14_per_cm2": {"La": 3.63, "Zr": 3.63}, "method": "Learned potentials made this structure. NEP89 quenched the two films, and PET-MAD relaxed them, and then, with every mass set to 25 u, melted the middle of the stack at 5000 K, held it at 3200 K for 4.5 ps, cooled it to 1400 K in 9 ps and then to 100 K, and relaxed it. r²SCAN at 500 eV (PAW, Γ point, dipole correction) then relaxed it for up to 12 steps, towards 0.12 eV/Å. Atoms tagged 0 stayed where the potentials put them, and those tagged 2 moved as one body. The undoped stacks' and crystalline oxides' values were calculated beforehand in the DFT code, with the same PAW files. A threshold shift is the vacuum step of a blank, which is the same stack with a layer of HfO₂, less this stack's.", "check_against_measurements": "This method missed its check: for six elements, differences between mean shifts were 0.32 V off, where 0.25 was allowed and predicting no change gives 0.44. That supports a large change's direction, and not its size. The other quantities are unchecked. No measured shift was compared for Zr.", "limits": "There is no silicon channel, gate metal or fixed charge, and the layer was put at the interface by hand. The potentials have no explicit long-range electrostatics. PET-MAD's energies favour large dipoles more than r²SCAN's do, so it probably exaggerates differences between layers. The slab's free faces can set its gap. The melt's height is fixed by an assumed volume for each oxide, which the added thickness mostly repeats.", "note": "This is one small glass. Its step scatters from glass to glass by 0.6 to 1.2 V, depending on the layer, so only the mean of many is a prediction. A state's shares are as the DFT code divides it among the atoms, and another division would give other shares.", "zero_of_the_shifts": "The blank only adds HfO₂ to HfO₂, which should shift nothing, yet its vacuum step lies 0.26 ± 0.05 V from that of the stack with no layer, for an unknown cause. So the zero of these shifts is unsure by about that much, and those from the blank were mostly more negative than the measured ones.", "threshold_shift_of_all_cells_V": {"mean": -0.437, "standard_error": 0.067, "cells": 128, "mean_from_the_stack_with_no_layer": -0.173}, "r2SCAN": {"vacuum_step_hafnia_less_silica_eV": -1.366, "slab_gap_eV": 4.023, "highest_filled_state_shares": {"O": 0.94, "Si": 0.0, "Hf": 0.04, "Zr": 0.0, "La": 0.0}, "lowest_empty_state_shares": {"O": 0.44, "Si": 0.0, "Hf": 0.54, "Zr": 0.01, "La": 0.0}, "threshold_shift_V": 0.275, "largest_force_left_eV_per_angstrom": 0.511, "dopants": {"La": {"effective_coordination_number": 5.62, "oxygen_bond_angstrom": 2.459, "share_of_its_oxygens_on_Si": 0.48, "share_of_its_oxygens_on_Hf": 0.57}, "Zr": {"effective_coordination_number": 5.03, "oxygen_bond_angstrom": 2.066, "share_of_its_oxygens_on_Si": 0.29, "share_of_its_oxygens_on_Hf": 0.67}}, "Si_O_Si_bridges": 41, "oxygens_on_one_Si": 14, "O_O_bonds": 0}, "structure_from_the_learned_potentials": {"cell_angstrom": [10.5, 10.5, 30.0], "elements": "O O O Si O O Si Si O O O O O O Si O O Si Si O O O Si O O Si Si Si Si O O O Si Si O O O O O O O O O Si O Si O O O O O O Si Si Si O Si O Si O Si O O Si O Si Si O O O O O O O Hf Hf O O O Hf O O O Hf O Hf Hf O O O O Hf O Hf O O Hf O Hf O Hf O O Hf O Hf O O O O O O Hf O O O O Hf Hf Hf O O O O O Hf O Hf O O O Hf Hf Hf O O Hf O Hf O O O O O O Zr La O O O O Zr O O La O O Zr La La O O O Zr O O", "tags": "0101010001001100011110011111000000101000011100110011001110000000111100112121111221111222211111112111122221221222211122112221111212112112212211211111111111111111111111", "positions_angstrom": [[1.491, 1.993, 9.053], [2.523, 3.761, 10.878], [9.067, 2.102, 5.548], [2.351, 7.089, 11.868], [9.126, 8.83, 7.705], [4.918, 6.756, 14.353], [10.117, 4.784, 8.429], [3.852, 3.66, 6.716], [1.049, 8.034, 7.772], [5.249, 8.238, 10.234], [8.272, 7.332, 5.705], [5.706, 0.946, 8.274], [7.612, 1.983, 10.099], [0.254, 10.15, 9.247], [5.2, 6.271, 7.331], [8.322, 10.027, 5.51], [3.523, 3.583, 8.277], [0.807, 0.909, 10.068], [3.312, 4.214, 12.276], [9.694, 0.093, 16.226], [7.589, 2.065, 15.628], [2.605, 4.09, 5.804], [10.39, 8.672, 8.708], [1.93, 0.328, 11.137], [0.804, 6.601, 11.913], [8.586, 1.949, 11.43], [5.974, 9.422, 11.003], [6.19, 2.751, 16.026], [1.323, 4.971, 6.179], [8.034, 4.657, 5.901], [4.728, 7.453, 6.325], [4.507, 6.543, 8.778], [7.152, 0.854, 9.026], [3.943, 8.838, 6.621], [2.542, 3.81, 13.71], [4.949, 4.838, 6.627], [10.06, 5.08, 10.033], [9.481, 3.463, 7.725], [6.614, 1.457, 5.829], [8.233, 0.871, 7.807], [0.058, 4.29, 5.439], [7.052, 10.036, 9.955], [3.297, 5.829, 12.141], [3.933, 7.887, 9.422], [1.112, 4.947, 7.807], [1.286, 8.006, 6.159], [10.167, 1.692, 10.923], [3.862, 1.771, 10.201], [4.82, 10.1, 6.194], [6.773, 6.34, 7.592], [8.353, 3.353, 12.185], [10.01, 7.746, 9.975], [9.26, 3.594, 6.108], [5.319, 1.043, 6.684], [2.839, 2.848, 9.551], [0.711, 8.523, 16.738], [3.488, 0.822, 11.465], [9.29, 6.03, 7.79], [9.034, 8.709, 6.081], [0.013, 8.662, 5.431], [8.076, 6.075, 6.708], [2.578, 8.879, 5.771], [1.52, 6.485, 5.682], [8.101, 0.973, 6.184], [2.659, 7.746, 10.413], [3.519, 7.549, 14.456], [9.966, 6.456, 10.968], [3.879, 8.846, 15.505], [3.565, 8.89, 8.2], [4.25, 2.17, 6.288], [6.703, 8.789, 12.256], [8.459, 0.752, 12.508], [6.975, 5.406, 23.862], [1.824, 7.024, 18.799], [4.263, 5.643, 23.962], [4.681, 6.452, 20.318], [2.908, 3.22, 16.54], [5.934, 0.191, 17.847], [1.354, 4.636, 18.043], [4.38, 1.741, 24.002], [8.287, 0.292, 24.004], [5.954, 4.191, 15.29], [4.38, 4.932, 19.211], [2.25, 8.703, 20.107], [4.1, 2.043, 19.322], [7.045, 7.334, 23.176], [1.481, 3.599, 22.393], [5.342, 7.356, 24.395], [0.061, 3.524, 23.982], [9.274, 4.049, 17.116], [9.265, 6.033, 19.231], [0.669, 5.456, 19.761], [1.06, 10.349, 20.475], [5.63, 9.872, 15.996], [0.439, 1.916, 21.843], [2.009, 0.626, 15.369], [9.638, 9.114, 23.797], [2.857, 6.876, 21.151], [2.67, 7.692, 17.162], [0.358, 7.461, 20.732], [9.88, 1.688, 20.003], [8.104, 8.092, 24.569], [8.39, 6.216, 22.031], [9.253, 5.143, 23.556], [5.77, 1.99, 22.569], [9.256, 2.085, 16.72], [2.794, 2.15, 22.92], [4.973, 5.43, 22.147], [6.369, 0.132, 20.4], [2.409, 5.056, 23.399], [3.058, 0.032, 24.162], [8.562, 9.047, 22.087], [6.465, 3.912, 22.414], [7.627, 6.653, 14.86], [3.28, 9.52, 21.78], [7.082, 5.692, 17.699], [10.336, 6.803, 24.042], [4.253, 8.97, 23.632], [5.916, 6.18, 16.184], [6.238, 9.004, 19.118], [4.71, 3.691, 24.477], [5.571, 0.051, 24.122], [8.098, 3.33, 23.46], [2.576, 9.553, 18.186], [4.336, 8.254, 19.444], [8.816, 7.601, 20.466], [4.201, 6.435, 17.087], [9.464, 1.835, 23.339], [0.048, 2.55, 15.242], [0.285, 0.386, 23.949], [6.775, 3.615, 20.435], [6.044, 1.802, 19.262], [6.907, 0.15, 22.496], [3.104, 3.61, 18.625], [2.051, 3.965, 20.456], [2.956, 7.384, 23.858], [1.767, 0.254, 22.428], [8.326, 8.857, 18.971], [1.373, 6.861, 22.65], [5.878, 8.805, 22.229], [2.308, 6.786, 15.3], [0.212, 5.19, 21.956], [0.915, 8.83, 22.765], [8.509, 1.315, 21.58], [6.145, 3.056, 17.62], [8.089, 4.342, 18.715], [1.028, 4.574, 15.793], [5.086, 1.569, 15.536], [6.643, 7.218, 20.25], [2.807, 8.101, 13.079], [4.743, 10.33, 11.508], [1.162, 10.48, 17.043], [3.366, 1.383, 12.96], [9.869, 3.644, 19.913], [6.814, 4.701, 12.982], [7.183, 9.426, 14.984], [9.688, 8.793, 14.065], [8.044, 8.013, 13.416], [8.865, 8.366, 16.546], [10.269, 0.494, 13.783], [8.247, 1.961, 18.714], [4.87, 3.817, 12.373], [8.681, 6.528, 11.976], [3.207, 2.128, 14.801], [0.335, 1.48, 18.18], [6.237, 8.257, 17.118]]}, "structure_after_r2SCAN": {"cell_angstrom": [10.5, 10.5, 30.0], "elements": "O O O Si O O Si Si O O O O O O Si O O Si Si O O O Si O O Si Si Si Si O O O Si Si O O O O O O O O O Si O Si O O O O O O Si Si Si O Si O Si O Si O O Si O Si Si O O O O O O O Hf Hf O O O Hf O O O Hf O Hf Hf O O O O Hf O Hf O O Hf O Hf O Hf O O Hf O Hf O O O O O O Hf O O O O Hf Hf Hf O O O O O Hf O Hf O O O Hf Hf Hf O O Hf O Hf O O O O O O Zr La O O O O Zr O O La O O Zr La La O O O Zr O O", "tags": "0101010001001100011110011111000000101000011100110011001110000000111100112121111221111222211111112111122221221222211122112221111212112112212211211111111111111111111111", "positions_angstrom": [[1.491, 1.993, 9.053], [2.571, 3.761, 10.823], [9.067, 2.102, 5.548], [2.463, 7.072, 11.749], [9.126, 8.83, 7.705], [5.357, 6.659, 13.902], [10.117, 4.784, 8.429], [3.852, 3.66, 6.716], [1.049, 8.034, 7.772], [5.021, 8.307, 10.346], [8.272, 7.332, 5.705], [5.706, 0.946, 8.274], [7.743, 1.832, 10.172], [0.184, 10.183, 9.188], [5.2, 6.271, 7.331], [8.322, 10.027, 5.51], [3.523, 3.583, 8.277], [0.852, 0.861, 10.027], [3.537, 4.246, 12.079], [10.331, 0.214, 15.987], [8.136, 2.193, 15.398], [2.605, 4.09, 5.804], [10.39, 8.672, 8.708], [2.02, 0.138, 10.956], [0.928, 6.552, 11.926], [8.712, 1.667, 11.516], [5.938, 9.424, 10.995], [6.733, 2.917, 15.648], [1.323, 4.971, 6.179], [8.034, 4.657, 5.901], [4.728, 7.453, 6.325], [4.507, 6.543, 8.778], [7.152, 0.854, 9.026], [3.943, 8.838, 6.621], [2.927, 3.896, 13.564], [4.949, 4.838, 6.627], [10.099, 5.082, 10.033], [9.481, 3.463, 7.725], [6.614, 1.457, 5.829], [8.233, 0.871, 7.807], [0.058, 4.29, 5.439], [6.964, 9.965, 9.859], [3.478, 5.85, 11.903], [3.854, 7.864, 9.393], [1.112, 4.947, 7.807], [1.286, 8.006, 6.159], [10.338, 1.666, 11.012], [3.862, 1.728, 10.128], [4.82, 10.1, 6.194], [6.773, 6.34, 7.592], [8.385, 2.998, 12.36], [10.097, 7.772, 9.998], [9.26, 3.594, 6.108], [5.319, 1.043, 6.684], [2.844, 2.829, 9.522], [1.276, 8.578, 16.635], [3.503, 0.787, 11.394], [9.29, 6.03, 7.79], [9.034, 8.709, 6.081], [0.013, 8.662, 5.431], [8.076, 6.075, 6.708], [2.578, 8.879, 5.771], [1.52, 6.485, 5.682], [8.101, 0.973, 6.184], [2.51, 7.658, 10.244], [4.04, 7.57, 14.077], [10.09, 6.466, 10.963], [4.514, 8.868, 15.058], [3.565, 8.89, 8.2], [4.25, 2.17, 6.288], [6.686, 8.694, 12.175], [8.783, 0.244, 12.32], [7.781, 5.669, 23.456], [2.728, 7.213, 18.575], [5.069, 5.906, 23.556], [5.501, 6.71, 19.945], [3.484, 3.328, 16.248], [6.527, 0.456, 17.519], [2.101, 4.985, 17.619], [5.186, 2.003, 23.595], [9.093, 0.554, 23.598], [6.588, 4.366, 14.892], [5.172, 5.185, 18.863], [3.156, 8.951, 19.736], [4.742, 2.34, 19.086], [7.85, 7.596, 22.769], [2.287, 3.862, 21.987], [6.147, 7.619, 23.989], [0.867, 3.786, 23.575], [9.958, 4.214, 16.684], [10.024, 6.35, 18.732], [1.411, 5.742, 19.358], [1.952, 10.576, 20.007], [6.132, 10.055, 15.712], [1.216, 2.183, 21.402], [2.639, 0.628, 15.344], [10.443, 9.376, 23.391], [3.718, 7.177, 20.845], [3.265, 7.78, 16.788], [1.117, 7.674, 20.36], [10.535, 2.058, 19.623], [8.91, 8.354, 24.162], [9.196, 6.479, 21.625], [10.059, 5.406, 23.15], [6.576, 2.252, 22.162], [9.857, 2.201, 16.349], [3.6, 2.412, 22.514], [5.779, 5.693, 21.741], [7.126, 0.447, 20.026], [3.215, 5.318, 22.993], [3.864, 0.295, 23.755], [9.368, 9.31, 21.68], [7.271, 4.174, 22.008], [8.07, 7.159, 14.577], [4.111, 9.816, 21.407], [7.79, 5.904, 17.217], [11.142, 7.066, 23.635], [5.058, 9.233, 23.225], [6.534, 6.38, 15.774], [6.998, 9.316, 18.77], [5.516, 3.953, 24.07], [6.377, 0.314, 23.716], [8.904, 3.593, 23.054], [3.407, 9.639, 17.724], [5.17, 8.556, 19.178], [9.591, 7.87, 20.042], [4.845, 6.584, 16.719], [10.27, 2.098, 22.932], [0.675, 2.568, 14.864], [1.091, 0.648, 23.543], [7.524, 3.925, 20.026], [6.674, 2.093, 18.895], [7.713, 0.413, 22.09], [3.86, 3.913, 18.246], [2.78, 4.248, 20.026], [3.762, 7.646, 23.451], [2.572, 0.516, 22.022], [9.072, 9.169, 18.591], [2.179, 7.123, 22.244], [6.684, 9.067, 21.822], [2.836, 6.85, 14.973], [1.002, 5.43, 21.562], [1.721, 9.092, 22.358], [9.26, 1.607, 21.198], [6.531, 3.259, 17.218], [8.828, 4.638, 18.301], [1.517, 4.723, 15.421], [5.612, 1.761, 15.107], [7.466, 7.46, 19.857], [3.128, 8.14, 12.802], [4.878, 10.49, 11.61], [1.723, 10.553, 16.977], [3.074, 1.374, 12.82], [10.555, 3.982, 19.52], [7.034, 4.846, 12.554], [7.692, 9.789, 14.686], [10.284, 8.913, 13.844], [8.433, 8.574, 13.13], [9.443, 8.475, 16.206], [11.041, 0.515, 13.54], [8.87, 2.315, 18.338], [5.069, 3.787, 12.051], [8.8, 6.593, 11.915], [3.634, 2.204, 14.623], [0.933, 1.73, 17.849], [6.839, 8.498, 16.812]]}, "run_times": ["melt and quench of 2 cells with the learned potential PET-MAD, 64 runs (166 atoms): 2,901 to 5,282 s each on 4 vCPUs (AMD EPYC, Intel Xeon).", "r²SCAN relaxation, 128 runs (166 atoms): 140 to 1,942 s each on 16 vCPUs (AMD EPYC, Intel Xeon).", "HSE06 single point, 4 runs (166 atoms): 425 to 568 s each on 16 vCPUs (AMD EPYC)."]}